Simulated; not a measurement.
{"formula": "GaV3O9", "space_group": "C2/c", "property": "relaxed structure and formation energy", "method": {"name": "r²SCAN", "program": "dft", "known_error": "On oxides and halides in our tests, it missed measured formation enthalpies by 0.07 eV per atom and volumes by 1% on average. Its competing phases and elements may have used any of our builds. Put on one zero, their energies agreed within 0.13 meV per atom in nine of ten, but about one magnetic run in fifty ended in another state."}, "notes": ["A learned potential took the relaxation's first steps, and DFT finished it. No distortion of lower symmetry was looked for, except any that an order of spins or orbitals brings, so the crystal may be unstable against one.", "The hull is built from a list of measured and predicted phases of these elements, in the same method. Most of those were relaxed by a learned potential and then loosely by DFT, which in a few left the potential's cell as it was.", "In our tests the cohesive energies of 22 transition metals missed by 0.4 eV per atom on average, and a compound carries its elements' errors in proportion.", "A label such as V1 counts that element's sites, in the structure's order.", "The formation energy is relative to α-Ga, bcc V and O₂ molecules.", "Our list of phases has no other structure of this formula, so none was compared.", "In our tests on thirteen oxides of pentavalent V, the gap in r²SCAN was from 13% narrower than the measured one to 30% wider, and more often wider."], "structure": {"cell": {"a": 13.937, "b": 6.938, "c": 9.948, "beta": 125.86}, "sites": [["Ga", "4c", 0.25, 0.25, 0], ["V", "4e", 0, 0.4815, 0.25], ["V", "8f", 0.1228, 0.1033, 0.1814], ["O", "4a", 0, 0, 0], ["O", "8f", 0.0732, 0.3318, 0.1949], ["O", "8f", 0.1007, 0.3823, 0.9082], ["O", "8f", 0.1645, 0.0321, 0.8443], ["O", "8f", 0.2334, 0.1286, 0.1637]], "relaxed_in": "r²SCAN", "before_relaxation": {"source": "a calculated one from the Alexandria database", "space_group": "C2/c", "cell": {"a": 14.276, "b": 7.067, "c": 10.183, "beta": 125.95}, "sites": [["Ga", "4c", 0.25, 0.25, 0], ["V", "4e", 0, 0.4797, 0.25], ["V", "8f", 0.1224, 0.1026, 0.1803], ["O", "4a", 0, 0, 0], ["O", "8f", 0.0711, 0.3295, 0.1929], ["O", "8f", 0.1024, 0.3842, 0.9067], ["O", "8f", 0.1655, 0.034, 0.8431], ["O", "8f", 0.231, 0.1297, 0.1594]]}}, "values": {"formation_energy_eV_per_atom": -2.405, "energy_above_hull_meV_per_atom": 5, "cohesive_energy_eV_per_atom": 5.67, "band_gap_eV": 2.81, "gap_is_direct": false, "least_direct_gap_eV": 2.85, "density_g_per_cm3": 3.12, "volume_Å3_per_atom": 14.99, "magnetic_order": "none", "dimensions_of_bonding": 3, "is_polar": false, "nearest_neighbours_Å": {"V–O": 1.66, "Ga–O": 1.94}, "neighbours": {"Ga": "6 O (2 at 1.94, 2 at 1.96 and 2 at 1.99 Å) [GaO₆ octahedron]", "V1 and V2": "4 O at 1.66 to 1.77 Å [VO₄ tetrahedron, angles 105 to 111°]", "O1": "2 V at 1.76 Å (180° apart)", "O2": "2 V at 1.75 and 1.77 Å (152° apart)", "O3, O4 and O5": "1 V at 1.66 Å and 1 Ga at 1.94 to 1.99 Å (V–O–Ga 135 to 154°)"}, "shortest_distances_of_other_pairs_Å": {"Ga–V": 3.34, "V–V": 3.41}, "lowest_mixture_of_other_formulas": [{"formula": "V2O5", "space_group": "P4/n", "share_of_atoms": 0.538, "formation_energy_eV_per_atom": -2.478, "structure_is_from": "our own calculations"}, {"formula": "GaVO4", "space_group": "Cmcm", "share_of_atoms": 0.462, "formation_energy_eV_per_atom": -2.331, "structure_is_by_analogy": true}], "energy_above_that_mixture_meV_per_atom": 5}, "notes_on_the_results": {"notes": ["Through its 6 O, Ga shares corners with 6 V. Through its 4 O, each V shares corners with 2 Ga and 2 V (V–O–V 152 to 180°).", "The V₂O₅ in the mixture lies 12 meV per atom below a measured form, which is in space group Pmmn (COD 2020756).", "The relaxed crystal is itself among the listed phases, one from Alexandria.", "No moments survive from a start with parallel spins.", "The band gap is indirect, from Γ to a point near k = (1, 0.19, 0). The least direct gap lies at the zone-boundary point k = (1, 0, 0). Here k is in the reciprocal axes of the conventional cell."]}, "run_times": {"relaxation_and_ground_state": ["The learned potential PET-OMat, first guess at the structure, which DFT may not use (26 atoms): 8 s on 4 vCPUs (Intel Xeon).", "r²SCAN single point, 2 runs (26 atoms): 8 s (30 k-points, spin-polarised) and 10 s (108 k-points) on 16 vCPUs (AMD EPYC).", "r²SCAN relaxation (26 atoms, 30 k-points, 7 steps): 10 s on 16 vCPUs (AMD EPYC).", "r²SCAN single point with band energies, 3 runs (26 atoms, 30 k-points): from 9 s (bands at 25 k-points) to 10 s (bands at 73 k-points) on 16 vCPUs (AMD EPYC), summing to 28 s.", "Together these used 15 vCPU-minutes."]}}